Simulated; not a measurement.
{"formula": "Cs4PbBr6", "space_group": "R-3c", "property": "the optical frequencies, with the atoms that move in each", "method": {"name": "lattice dynamics at Γ, starting from the crystal as relaxed in rev-vdW-DF2", "program": "VASP 6.6.1", "run_in": "rev-vdW-DF2", "as_run": ["VASP calculated the vibrations at Γ from displacements in rev-vdW-DF2, for the relaxed crystal."], "in_general": "The harmonic frequencies at the zone centre of the primitive cell are calculated in the ground state's own method and magnetic order, for a metal or an insulator. They leave out the longitudinal shift, anharmonicity and the rest of the zone, so they can't show that a crystal is stable. Against 15 or more crystals' measurements, r²SCAN's and HSE06's highest frequency was typically 2 or 3% off, more if soft. Our DFT code gives the force constants, or VASP the forces on displaced atoms, from which our own scripts take them. The scripts impose the crystal's symmetry and the acoustic sum rule, and find the modes."}, "notes": ["VASP calculated the vibrations at Γ from displacements in rev-vdW-DF2, for the relaxed crystal."], "caution": "Some of these results are doubtful; see the notes after them.", "structure": {"cell": {"a": 13.638, "c": 17.257}, "sites": [["Cs", "6a", 0, 0, 0.25], ["Cs", "18e", 0.378, 0, 0.25], ["Pb", "6b", 0, 0, 0], ["Br", "36f", 0.0306, 0.1955, 0.3974]], "relaxed_in": "rev-vdW-DF2", "starting_structure": "a measured one from the Crystallography Open Database"}, "values": {"lowest_optical_vibration_at_Γ_in_cm⁻¹": 19, "highest_vibration_at_Γ_without_the_longitudinal_shift_in_cm⁻¹": 121}, "notes_on_the_results": {"notes": ["Optical vibrations at Γ in cm⁻¹, each with the element that has the largest share of its kinetic energy: 19 (×2, 66% Cs), 35 (×2, 43% Br), 37 (39% Pb), 37 (×2, 64% Cs), 37 (79% Cs), 41 (54% Cs), 41 (70% Cs), 41 (×2, 75% Cs), 44 (×2, 82% Cs), 45 (56% Cs), 46 (54% Br), 49 (×2, 81% Cs), 49 (×2, 59% Cs), 51 (67% Br), 54 (57% Cs), 56 (66% Br), 56 (×2, 53% Cs), 58 (×2, 86% Cs), 62 (81% Br), 64 (×2, 85% Br), 65 (×2, 90% Br), 65 (59% Cs), 67 (64% Br), 71 (×2, 56% Br), 72 (×2, 66% Br), 73 (86% Cs), 74 (×2, 87% Br), 76 (×2, 95% Br), 83 (×2, 68% Br), 84 (×2, 73% Br), 86 (99% Br), 86 (58% Br), 87 (96% Br), 90 (×2, 49% Br), 95 (53% Cs), 98 (43% Cs), 98 (55% Br), 102 (×2, 99% Br), 105 (×2, 59% Br), 107 (×2, 98% Br), 119 (99% Br), 121 (100% Br). In a polar crystal these are the transverse frequencies.", "The lowest frequency is too near zero to tell whether the crystal would distort, since for such a vibration a real one under 20 cm⁻¹ can't be told from an imaginary one.", "Each element's frequency in cm⁻¹, if one of its atoms moved in every primitive cell, all in step, with the other atoms held, as a root mean square over sites and directions: Cs 56, Pb 71 and Br 78. The root mean square of all the frequencies at Γ, with the three acoustic ones as zero, is 70 cm⁻¹."], "on_the_method": {"caveats": ["The lowest frequency is too near zero to tell whether the crystal would distort, since for such a vibration a real one under 20 cm⁻¹ can't be told from an imaginary one."]}}, "run_times": {"this_calculation": ["VASP, rev-vdW-DF2 forces in one displaced cell for Γ phonons, 11 runs (22 atoms, 3×3×3 k-mesh): 7.0 to 11 min each on 16 vCPUs, summing to 94 min."]}}